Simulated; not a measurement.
{"formula": "ZnGeN2", "space_group": "P2_1/c", "property": "spin–orbit splittings at the band edges", "method": {"name": "r²SCAN with spin–orbit coupling", "program": "dft", "known_error": "In our tests on 11 semiconductors with no atom heavier than tellurium, r²SCAN's split-off energies were typically 5% under the measured ones (in Carrier and Wei, arXiv:cond-mat/0403409), while its gaps are usually too narrow, and its spin splittings have had only one test against measurement (Sakano et al., arXiv:1205.3005)."}, "notes": ["The bands, and so the gap, were made self-consistent with spin–orbit coupling, with no atom moved.", "The crystal has an inversion, which with time reversal keeps every level twofold, so no band's spins are split.", "The remaining notes are on the crystal's structure and ground state.", "The gap in r²SCAN is typically 20 to 30% too narrow, by our tests."], "values": {"r²SCAN_gap_without_the_coupling_eV": 2.06, "r²SCAN_gap_with_the_coupling_eV": 2.06, "valence_top_at": "Γ", "conduction_bottom_at": "Γ", "valence_spin_splitting_meV": 0, "valence_spin_splitting_coefficient_α_eV_Å": 0, "conduction_spin_splitting_meV": 0, "conduction_spin_splitting_coefficient_α_eV_Å": 0}, "measured": ["Measured on ZnGeN2 (Pna21): band gap 3.3 eV (approximate value).", "Measured on ZnGeN2 (orthorhombic, Pna21): band gap 3.3 eV (direct)."], "structure": {"cell": {"a": 5.477, "b": 6.381, "c": 5.47, "beta": 91.22}, "sites": [["Zn", "4e", 0.1751, 0.1325, 0.4063], ["Ge", "4e", 0.3327, 0.6373, 0.4156], ["N", "4e", 0.2038, 0.6468, 0.101], ["N", "4e", 0.3206, 0.1218, 0.0766]], "relaxed_in": "r²SCAN", "starting_structure": "a calculated one from the Alexandria database"}, "ground_state": {"method": "r²SCAN", "program": "dft", "energy_above_hull_meV_per_atom": 81, "magnetic_order": "none"}, "notes_on_the_results": {"notes": ["Without the coupling, neither edge is a threefold level that lies clear of the other bands, so no split-off energy is given.", "The remaining notes are on the crystal's structure and ground state.", "The crystal lies 81 meV per atom above another structure of this formula, a measured one (COD 1528213) in space group Pna2_1."]}, "run_times": {"this_property": ["r²SCAN+SOC single point with band energies (16 atoms, 54 k-points, with a search for the band edges over many further k-points): 13 s on 16 vCPUs (AMD EPYC)."]}}